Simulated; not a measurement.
{"formula": "WO3", "space_group": "P-42_1m", "property": "point defect", "of": {"defect": "O vacancy", "site": ["O", "4e", 0.2437, 0.7437, 0.5093]}, "method": {"name": "r²SCAN supercell at one k-point, searched from several starting structures in PBEsol, relaxed in VASP, given its energies by single points in our DFT code, corrected for its size, and set against HSE06's band edges", "program": "VASP 6.6.1 for the supercells' structures, with our DFT code for their energies, our DFT code for the band edges and the permittivity, and pydefect 0.10.1 for the correction", "known_error": "Seven anion vacancies' levels were 0.6 eV from measured ones on average; formation energies were 0.5 eV off for Schottky and Frenkel pairs, nearly all in halides, and a like calculation of neutral oxygen vacancies was 0.8 eV off. All those tests but the oxygen vacancies' had VASP's energies for the supercells, and not our DFT code's. The cells weren't relaxed again in our DFT code, which would usually change the energies only slightly."}, "notes": ["In such a compound of W, HSE06's gap may be too wide as well as too narrow, and the levels' depths err with it. The edges' error also passes into the formation energies of charged states, and of those with a shallow or localised carrier.", "The remaining notes are on the crystal's structure and ground state.", "The gap in r²SCAN is typically 20 to 30% too narrow, by our tests."], "caution": "Some of these results are doubtful; see the notes after them.", "structure": {"cell": {"a": 7.563, "c": 3.901}, "sites": [["W", "4e", 0.2309, 0.7309, 0.0599], ["O", "4e", 0.2437, 0.7437, 0.5093], ["O", "8f", 0.0057, 0.2509, 0.005]], "relaxed_in": "r²SCAN", "starting_structure": "a calculated one from the Materials Project"}, "values": {"host_band_gap_eV": 2.48, "stable_charges": [2, 1, 0], "further_charges_may_be_stable": true, "transition_levels": [{"charges": "+2/+1", "above_valence_band_eV": 2.44, "below_conduction_band_eV": 0.04, "kind": "shallow donor"}, {"charges": "+1/0", "above_valence_band_eV": 2.47, "below_conduction_band_eV": 0.01, "kind": "shallow donor"}], "formation_energy_with_fermi_level_at_valence_band_top_eV": {"+2": -3.63, "+1": -1.2, "0": 1.27}, "formation_energy_with_fermi_level_in_mid_gap_eV": -1.15, "growth_for_these_energies": {"favours_the_defect": "most", "chemical_potentials_from_elements_at_0_K_eV": {"O": -2.15}, "in_equilibrium_with": ["solid W₉O₂₆ (structure by analogy)"]}, "opposite_growth": {"chemical_potentials_from_elements_at_0_K_eV": {"O": -1.1}, "in_equilibrium_with": ["O₂ gas at 1000 K and 1 bar"], "adds_to_formation_energy_eV": 1.04}}, "ground_state": {"method": "r²SCAN", "program": "our DFT code", "energy_above_hull_meV_per_atom": 0, "magnetic_order": "none"}, "notes_on_the_results": {"notes": ["The perfect crystal gains by a distortion that a defect or a carrier set off in another calculation, so it is probably unstable at 0 K, and these numbers are for the undistorted form.", "Charges from +2 to 0 were calculated, in a supercell of 64 atoms whose images lie 10.7 Å apart. There, at one mean-value k-point, away from Γ, VASP relaxed seven defect structures with PBEsol, and then, with r²SCAN, the best at each charge that the defect held. A relaxation stops, often at its first step in the second functional, once it is predicted to gain under 4 meV more in the first or 8 meV in the second, and that gain is counted. One that runs out of steps may have up to 50 meV left. The size correction (after Kumagai and Oba) uses a static permittivity of 11 to 32 by axis. Of two sites it is on the one that is lowest at a charge of +2, by 0.56 eV in PBEsol. Its other charges were started only there, and on another site its levels may differ.", "Aligned by the mean electrostatic potential, HSE06's valence-band top lies 0.67 eV below r²SCAN's, and its conduction-band bottom 0.28 eV above r²SCAN's, whose gap is 1.52 eV with the supercell's settings. These values leave out spin–orbit coupling, which narrows the ground state's gap by 0.07 eV. Unless it is said below, a deep level stays put while those edges move, so its depth changes by that edge's shift.", "The formation energies and levels are from single points in our DFT code with r²SCAN, at the same k-point, on the structures that VASP relaxed: the perfect cell's and the defect's at a charge of +2. The elements' energies are our DFT code's too, as the chemical potentials are. The structures, the spins, the orbitals that decide which states count and the band masses are VASP's. So are r²SCAN's own gap and band edges above.", "The level (+2/+1) is shallow: no deeper state of its electron was found by a search that began in PBEsol, and a hydrogen-like model with a calculated band mass of 0.38 free-electron masses binds it by roughly 0.042 eV. The level (+1/0) is shallow: no deeper state of its electron was found by a search that began in PBEsol, and a hydrogen-like model with a calculated band mass of 0.38 free-electron masses binds it by roughly 0.011 eV.", "At a charge of +2, its nearest W (at first 1.76 Å away) moves about 0.5 Å outwards.", "No run was made at a negative charge, since the search stops where PBEsol shows no level of the defect's own for more electrons, so such a state isn't ruled out.", "O₂ is taken as no richer than at 1000 K and 1 bar, and all else is at 0 K. With the Fermi level less than 1.81 eV above the valence-band top its energy is below zero, so it would form until it had pushed the Fermi level back.", "Another form of this crystal is 4 meV per atom lower, so this one may be unstable to a distortion that this supercell can't hold."]}, "run_times": {"this_property": ["Our DFT code, r²SCAN single point, 3 runs: from 10 s (16 atoms, 54 k-points) to 36 s (63 atoms, 1 k-point, charged cell) on 4 vCPUs, summing to 71 s.", "Our DFT code, HSE06 single point with band energies (16 atoms, 54 k-points, bands at 1 k-point): 31 s on 16 vCPUs (AMD EPYC).", "Our DFT code, r²SCAN single point with band energies (16 atoms, 108 k-points, bands at 4 k-points): 14 s on 4 vCPUs (AMD EPYC).", "Our DFT code, r²SCAN DFPT Γ-point phonons, permittivity and Born charges with their ground state (16 atoms, 72 k-points, further k-points of its own for the field's response): 56 s on 16 vCPUs (AMD EPYC).", "pydefect, finite-size charge corrections, 9 runs: 2 s each on 4 vCPUs (Intel Xeon), summing to 18 s.", "Its runs, timed or not, include those on the perfect crystal, and any on an element, but not those behind its hull of competing phases."]}}